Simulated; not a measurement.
{"formula": "Mg5Pt4Zn4", "space_group": "I4/m", "property": "plasma frequency and Fermi velocity", "method": {"name": "r²SCAN", "program": "The DFT code and BoltzTraP2 26.3.1", "known_error": "In our tests on 28 metals, its plasma frequencies missed the measured ones by 13% in the median and were mostly too high, most of all in the magnets Fe and FeSn, at 1.7 and 2.6 times the measured."}, "notes": ["BoltzTraP2 interpolated the bands from 1076 irreducible k-points. The sums over the Fermi surface are at 300 K, without spin–orbit coupling. The plasma frequency is Drude's, unscreened. All electrons are taken to have one mean free path λ, which isn't calculated. Correlations that make electrons heavier are left out."], "structure": {"cell": {"a": 10.502, "c": 3.952}, "sites": [["Mg", "2a", 0, 0, 0], ["Mg", "8h", 0.293, 0.369, 0], ["Pt", "8h", 0.0586, 0.2416, 0], ["Zn", "8h", 0.1065, 0.5797, 0]], "relaxed_in": "r²SCAN", "starting_structure": "a calculated one from the Alexandria database"}, "values": {"plasma_frequency_eV": 5.14, "rms_fermi_velocity_1e5_m_per_s": 8.13, "resistivity_times_mean_free_path_1e-16_ohm_m2": 16.4, "lowest_plasma_frequency_eV": 4.66, "highest_plasma_frequency_eV": 5.98, "resistivity_times_mean_free_path_along_best_axis_1e-16_ohm_m2": 12.3, "resistivity_times_mean_free_path_along_worst_axis_1e-16_ohm_m2": 19.6}, "ground_state": {"method": "r²SCAN", "program": "dft", "energy_above_hull_meV_per_atom": 37, "magnetic_order": "none"}, "notes_on_the_results": {"notes": ["The plasma frequency is 4.66 eV in the ab plane and 5.98 along c, with a root mean square of 5.14. On their own k-mesh, these sums have 0.26 states per eV and atom at the Fermi level.", "The resistivity times λ is 19.6 × 10⁻¹⁶ Ω m² in the ab plane and 12.3 along c, with a harmonic mean of 16.4."]}, "run_times": {"this_property": ["r²SCAN single point with band energies, 7 runs (13 atoms, 192 k-points): from 12 s (bands at 56 k-points) to 33 s (bands at 1,076 k-points) on 16 vCPUs (AMD EPYC), summing to 2.2 min.", "BoltzTraP2, band interpolation and Boltzmann transport, 4 runs (13 atoms, 6 bands): from 9 s (56 irreducible k-points) to 16 s (1,076 irreducible k-points) on 4 vCPUs (AMD EPYC), summing to 45 s.", "Together these used 38 vCPU-minutes."]}}